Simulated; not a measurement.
{"formula": "Ba8RhCu2", "space_group": "C2/m", "property": "plasma frequency and Fermi velocity", "method": {"name": "r²SCAN+rVV10", "program": "The DFT code and BoltzTraP2 26.3.1", "known_error": "In our tests on 28 metals, its plasma frequencies missed the measured ones by 13% in the median and were mostly too high, most of all in the magnets Fe and FeSn, at 1.7 and 2.6 times the measured."}, "notes": ["BoltzTraP2 interpolated the bands from 2213 irreducible k-points. The sums over the Fermi surface are at 300 K, without spin–orbit coupling. The plasma frequency is Drude's, unscreened. All electrons are taken to have one mean free path λ, which isn't calculated. Correlations that make electrons heavier are left out.", "These are the figures of the magnetic order that is given, and can change much with that order.", "The remaining notes are on the crystal's structure and ground state.", "r²SCAN+rVV10 can give a metal moments that are too large, or that the real one lacks, and can choose the wrong order."], "caution": "The crystal's structure or ground state is in some doubt; see the notes after the results.", "structure": {"cell": {"a": 14.843, "b": 8.509, "c": 8.399, "beta": 91.19}, "sites": [["Ba", "4i", 0.1956, 0, 0.8898], ["Ba", "4i", 0.2846, 0, 0.4072], ["Ba", "8j", 0.0358, 0.2451, 0.2467], ["Rh", "2a", 0, 0, 0], ["Cu", "4i", 0.0792, 0, 0.5399]], "relaxed_in": "r²SCAN+rVV10", "starting_structure": "a calculated one from the Alexandria database"}, "values": {"plasma_frequency_eV": 1.27, "rms_fermi_velocity_1e5_m_per_s": 2.35, "resistivity_times_mean_free_path_1e-16_ohm_m2": 77.0, "lowest_plasma_frequency_eV": 1.18, "highest_plasma_frequency_eV": 1.33, "resistivity_times_mean_free_path_along_best_axis_1e-16_ohm_m2": 71.0, "resistivity_times_mean_free_path_along_worst_axis_1e-16_ohm_m2": 87.1, "spin_polarisation_of_current_percent": -3}, "ground_state": {"method": "r²SCAN+rVV10", "program": "dft", "energy_above_hull_meV_per_atom": 60, "magnetic_order": "ferromagnetic", "kind_of_order_is_decided_in_this_method": false}, "notes_on_the_results": {"notes": ["The plasma frequency is 1.33 eV along b, 1.30 at 19° from [101] and 1.18 at 12° from [10−1], with a root mean square of 1.27.", "The resistivity times λ is 71.0 × 10⁻¹⁶ Ω m² along b, 74.5 at 11° from [101] and 87.1 at 20° from [10−1], with a harmonic mean of 77.0.", "The mean plasma frequency is 0.89 eV for the majority spin and 0.91 eV for the minority spin, which add in squares. In these sums the two spins have 0.28 and 0.26 states per eV and atom, with root-mean-square velocities of 2.28 and 2.42 × 10⁵ m/s. With one relaxation time, the current's spin polarisation is 3%, in favour of the minority spin.", "The remaining notes are on the crystal's structure and ground state.", "The magnetic order is undecided, since no order with opposed spins was tried."]}, "run_times": {"this_property": ["r²SCAN+rVV10 single point with band energies, 13 runs (11 atoms, 180 k-points, spin-polarised): from 79 s (bands at 124 k-points) to 3.9 min (bands at 553 k-points) on 16 vCPUs (AMD EPYC), summing to 27 min.", "BoltzTraP2, band interpolation and Boltzmann transport, 5 runs (11 atoms, 15 bands): from 2 s (46 irreducible k-points) to 24 s (2,213 irreducible k-points) on 4 vCPUs (AMD EPYC), summing to 38 s.", "Together these used 7.3 vCPU-hours."]}}